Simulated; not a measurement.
{"formula": "Au2InSn", "space_group": "Pmmn", "property": "Mössbauer parameters", "of": {"nucleus": "197Au"}, "method": {"name": "r²SCAN", "program": "dft", "known_error": "Those of linear gold(I) were 11 to 38% too small, and those of square-planar gold(III) up to 1.9 mm/s off, most of all where the measured one is near zero."}, "notes": ["Spin–orbit coupling is left out, which can move the gradients at and beside Au, In and Sn. In our tests it moved some heavy elements' by next to nothing, and Bi's in Bi₂Se₃ by over half.", "The line was fitted to shifts from −1.47 to +2.45 mm/s, so one outside that range may be further off."], "values": {"sites": {"Au": {"isomer_shift_mm_per_s": null, "quadrupole_splitting_mm_per_s": -1.57, "Vzz_1e21_V_per_m2": -14.8, "asymmetry": 0.11, "Vzz_axis": "along b (towards a neighbouring Au)"}}}, "structure": {"origin_choice": 2, "cell": {"a": 4.337, "b": 5.628, "c": 7.375}, "sites": [["Au", "4e", 0.25, 0.5017, 0.2493], ["In", "2a", 0.25, 0.25, 0.584], ["Sn", "2b", 0.25, 0.75, 0.9104]], "relaxed_in": "r²SCAN", "starting_structure": "a calculated one from the Alexandria database"}, "ground_state": {"method": "r²SCAN", "program": "dft", "energy_above_hull_meV_per_atom": 0, "magnetic_order": "none"}, "notes_on_the_results": {"notes": ["The parameters are for atoms at rest. Velocities are for the γ ray of 77.3 keV. The splitting has the sign of eQVzz, for the ground level's tabulated quadrupole moment Q of +547 mb (Stone, IAEA, INDC(NDS)-0833, 2021).", "At Au the isomer shift comes out as +2.61 mm/s.", "By Löwdin's projections in the DFT code, Au's d orbitals hold 9.62 electrons, and dxy + dx²−y² − (dxz + dyz)/2 − dz² is 0.00, with z along the axis of Vzz. These counts move charge from anions to cations, so they compare only between sites with like neighbours, and to about 0.03 electron. A positive imbalance makes Vzz more positive, but uneven p orbitals, which aren't counted, often outweigh it.", "The isomer shift is against a source in Pt, from the density at the nucleus by a straight line that is fitted to the measured shifts of 12 sites. It misses those by nearly a fifth of their range, so the shift isn't given as a value.", "The remaining notes are on the crystal's structure and ground state.", "The crystal's relaxation began in space group P2_1/m with 8 atoms in the primitive cell, and ended within 0.03 Å of the higher symmetry of space group Pmmn."]}, "run_times": {"this_property": ["r²SCAN single point with electric field gradients (8 atoms, 2,160 k-points): 29 s on 16 vCPUs (Intel Xeon).", "r²SCAN single point with electric field gradients on a coarser k-mesh as a check (8 atoms, 1,056 k-points): 85 s on 4 vCPUs (Intel Xeon).", "r²SCAN single point (8 atoms, 480 k-points): 15 s on 16 vCPUs (AMD EPYC).", "Together these used 17 vCPU-minutes."]}}